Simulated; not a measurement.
{"step": "CH2C(CH)CH2* → CH2C(C)CH2* + H*", "face": "η₂-CuAl(001)", "about": "Part of a network of reactions for the thermal atomic layer deposition of CuAl on itself. The slab was cut from the crystal at rev-vdW-DF2's lattice (a = 12.064, b = 4.085, c = 6.914 Å), and is 11.3 Å thick, with its lowest 70% of atoms held and Al and Cu outermost. That cell is monoclinic, with β = 124.9°. In rev-vdW-DF2 it had the lowest surface energy of 43 endings of 6 low-index faces that aren't polar, each in its smallest cell, at chemical potentials midway between those of the film's equilibria with its two neighbouring solids. In rev-vdW-DF2's tests of this slab with Cl, CO and an adatom, a finer k-mesh than the energies' moved an energy of adsorption by up to 0.02 eV (1.6%), a wider cell (where the site was the same) by 0.01 eV (1.1%), and more held layers by 0.05 eV (3.6%), where the percentages are of those energies' mean size. The film is taken to be this form of the crystal, though it may grow in another, or be amorphous.", "method": "Plane-wave PAW DFT in our DFT code. rev-vdW-DF2 made the structures and vibrations, from starts that learned potentials proposed, and r²SCAN+rVV10, optB88-vdW and RPBE are single points on those structures. optB88-vdW is close kin to rev-vdW-DF2, so their agreement shows little, and RPBE has no dispersion, so it binds large fragments too weakly. A star marks what is adsorbed. Each fragment is alone in its cell on a clean face, where a film that grows is crowded and rough. Energies are electronic, with no zero-point energy unless they say so. The slab is Al60Cu55, with its lowest 80 atoms held, in a cell of 1.23 nm² by 27.5 Å, with a dipole correction. Its k-mesh is 2×2 shifted for structures and 3×3 shifted for energies, which are extrapolated from a Gaussian smearing of 0.2 eV. Each energy had a search for lower electronic states. rev-vdW-DF2's also tested for a magnet, and the other methods have spin only where it found one. Wavenumbers are with the slab held still, so by the reduced mass the stretch of a bond to one of its atoms is too low, by up to about half where that atom is much the lighter. Reactants and products are each at their lowest found, and apart, from runs that aren't among those timed here. Atoms count as bonded within 1.22 times the sum of their covalent radii plus 0.1 Å, and hollows of different stacking aren't told apart.", "search": "The learned potential PET-MAD began 18 scans and 40 guesses with the bonds half made, and refined the lowest, which it also tried at 24 other places. Another learned potential climbed from 32 copies of the lowest tops. DFT tried 1 of the lowest paths, and a lower one may exist. Moves between sites and conformers are taken to be faster than the step. One calculator jumped between all these structures, which is the likely cause of any warning on its trajectory's energy.", "known_errors": ["Against 15 barriers of small molecules on Ru, Rh, Ir and NiAl, derived from measurements (three are those of functionals that match molecular beams, one of them RPBE), the mean absolute error was 0.41 eV (46% of the mean size) in rev-vdW-DF2, 0.50 (55%) in r²SCAN+rVV10, 0.35 (39%) in optB88-vdW and 0.16 (18%) in RPBE. On average rev-vdW-DF2 put the 7 from the gas 0.56 eV (77%) too low, the 5 splittings on the surface 0.29 eV (31%) too low and the 3 recombinations 0.28 eV (22%) too high. In rev-vdW-DF2, 29 differences between them of over 0.2 eV (0.87 on average) were 58% off, and 86% had the right sign. So rev-vdW-DF2 missed our pass mark (0.2 eV and 25%, with differences under 50% off and 85% right in sign). RPBE met it. Trends between faces are barely tested. No measured case had a halogen, a precursor or a large ligand, or was on Mo or a silicide.", "A random 162 steps were searched again on PET-MAD alone, about three times as hard and from another seed. In rev-vdW-DF2 its top was over 0.1 eV lower (about 14% of a typical barrier) in 24, and that much higher in 11. Only 10 of the lower ones were converged saddles that lead to the products, and those were at most 0.5 eV lower.", "As a test of the program alone, VASP made r²SCAN+rVV10 single points on the same structures for 1099 steps of smaller fragments without spin. Its barriers differed from our DFT code's by a mean 0.004 eV (0.6% of their mean size), and by at most 0.03."], "outcome": "The top is a saddle that was converged on DFT's forces, with a negative curvature along its mode. DFT relaxations from its two sides gave the structures before and after it. Those could stop at 0.05 eV/Å, so either may be a shelf and no true minimum.", "top_above_the_reactants_eV": {"rev-vdW-DF2": 1.47, "r²SCAN+rVV10": 1.49, "optB88-vdW": 1.52, "RPBE": 1.62, "range": "0.15 eV, 10% of their mean size (0.05 eV without RPBE)"}, "reaction_energy_eV": {"rev-vdW-DF2": 0.63, "r²SCAN+rVV10": 0.73, "optB88-vdW": 0.58, "RPBE": 0.7, "range": "0.15 eV, 23% of their mean size (0.15 eV without RPBE)", "signs": "agree"}, "rates": {"about": "By transition-state theory, at kT/h over the highest in free energy of the top and the two sides, with no tunnelling, diffusion or count of equivalent paths. Where two fragments meet, a constant is per site, and is to be multiplied by both coverages. The adsorbate's atoms vibrate harmonically on a rigid slab, with imaginary modes and those under 50 cm⁻¹ raised to that, which understates the entropy of what is loosely bound.", "°C": [200, 300, 400], "forward": {"rev-vdW-DF2_zero_point_change_to_the_top_eV": -0.15, "rev-vdW-DF2_prefactor_over_the_top_at_300_°C_per_s": "1.2e+13", "log10_rate_constant_per_s": {"rev-vdW-DF2": [-1.1, 1.4, 3.2], "r²SCAN+rVV10": [-1.3, 1.3, 3.1], "optB88-vdW": [-1.7, 1.0, 2.8], "RPBE": [-2.7, 0.1, 2.1], "range": [1.6, 1.3, 1.1], "range_without_RPBE": [0.6, 0.4, 0.4]}}, "backward": {"rev-vdW-DF2_zero_point_change_to_the_top_eV": -0.03, "rev-vdW-DF2_prefactor_over_the_top_at_300_°C_per_s": "9.2e+12", "log10_rate_constant_per_s": {"rev-vdW-DF2": [4.2, 5.8, 6.9], "r²SCAN+rVV10": [5.1, 6.5, 7.5], "optB88-vdW": [3.2, 4.9, 6.1], "RPBE": [3.4, 5.1, 6.3], "range": [1.9, 1.6, 1.4], "range_without_RPBE": [1.9, 1.6, 1.4]}}}, "in_rev-vdW-DF2": {"apart": {"CH2C(CH)CH2*": "C to 1 Al and 1 Cu; C to 1 Al (×2)", "CH2C(C)CH2*": "C to 1 Al and 2 Cu; C to 1 Al (×2)", "H*": "H to 1 Al"}, "along_the_path": {"before": {"eV_against_the_top_on_the_structures_mesh": -1.52, "parting_C1–H2_Å": 1.1, "bonded": "C to 1 Al and 1 Cu; C to 1 Al (×2)"}, "top": {"eV_against_the_top_on_the_structures_mesh": 0.0, "parting_C1–H2_Å": 2.03, "bonded": "C to 1 Al and 2 Cu; H to 1 Cu; C to 1 Al (×2)"}, "after": {"eV_against_the_top_on_the_structures_mesh": -0.39, "parting_C1–H2_Å": 3.0, "bonded": "C to 1 Al and 2 Cu; H to 1 Al and 1 Cu; C to 1 Al (×2)"}}, "at_the_top": {"bonds_to_the_slab_Å": {"C1–Al(s)": [1.91], "C1–Cu(s)": [2.01, 2.24], "H2–Cu(s)": [1.52], "C4–Al(s)": [2.07], "C7–Al(s)": [2.02]}, "own_bonds_Å": {"C1–C3": 1.41, "C3–C4": 1.45, "C4–H5": 1.1, "C4–H6": 1.1, "C3–C7": 1.47, "C7–H8": 1.1, "C7–H9": 1.1}, "bader_charge_e": -2.22, "bader_charges_e": {"C1": -1.03, "H2": -0.13, "C3": -0.02, "C4": -0.53, "H5": 0.02, "H6": 0.02, "C7": -0.59, "H8": 0.0, "H9": 0.03}, "work_function_eV": {"clean": 4.09, "with_it": 4.11}, "d_band_centre_of_the_bonded_atoms_when_clean_eV": -3.59, "largest_move_of_a_slab_atom_Å": 0.44, "wavenumbers_cm-1": "604i 139 193 223 285 353 361 412 494 577 622 647 663 850 905 945 1007 1068 1232 1335 1385 1404 1765 2956 2984 3034 3060", "structure_Å": "C1 0.00 0.00 1.01; H2 -0.36 -1.92 1.55; C3 1.10 0.29 1.84; C4 1.40 1.68 2.15; H5 2.18 1.84 2.90; H6 0.52 2.30 2.32; C7 2.10 -0.76 2.13; H8 2.98 -0.40 2.68; H9 1.64 -1.62 2.65; Cu(s) 0.72 0.20 -1.10; Cu(s) -0.36 -1.72 0.05; Al(s) -1.57 0.75 0.20; Al(s) 1.93 2.25 0.23; Al(s) 2.31 -1.46 0.25"}}, "run_times": ["a search for a fragment's poses with the learned potential PET-MAD (124 atoms): 972 s on 16 vCPUs (Intel Xeon).", "a search for a step's saddles with the learned potential PET-MAD (124 atoms): 1,482 s on 16 vCPUs (AMD EPYC).", "rev-vdW-DF2 search for a saddle and its ends in our DFT code, with the learned potential PET-MAD choosing the steps (124 atoms): 447 s on 16 vCPUs (AMD EPYC).", "rev-vdW-DF2 relaxation of a slab in our DFT code (115 atoms): 109 s on 16 vCPUs (Intel Xeon).", "rev-vdW-DF2 single point on a slab in our DFT code, with a search for lower electronic states, 3 runs (115 to 124 atoms): 61 to 826 s each on 16 vCPUs (Intel Xeon).", "r²SCAN+rVV10 single point on a slab in our DFT code, with a search for lower electronic states, 2 runs (115 to 124 atoms): 171 to 620 s each on 16 vCPUs (AMD EPYC, Intel Xeon).", "optB88-vdW single point on a slab in our DFT code, with a search for lower electronic states, 2 runs (115 to 124 atoms): 103 to 266 s each on 16 vCPUs (Intel Xeon).", "RPBE single point on a slab in our DFT code, with a search for lower electronic states, 2 runs (115 to 124 atoms): 43 to 73 s each on 16 vCPUs (AMD EPYC, Intel Xeon).", "searches for saddles and their ends with a learned potential, and not DFT (124 atoms): 20 s on one shared H100.", "rev-vdW-DF2 force constants of an adsorbate by finite differences in our DFT code, 2 runs (124 atoms): 438 to 907 s each on 16 vCPUs (AMD EPYC)."]}